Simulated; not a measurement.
{"formula": "Cs2RbMnCl6", "space_group": "I4/mmm", "property": "refractive index and optical absorption", "method": {"name": "r²SCAN+U+rVV10 by independent particles, moved to HSE06's gap, without excitons, local fields, phonons or spin–orbit coupling", "program": "dft", "known_error": "We have no test on magnets, and in our tests on 54 other crystals with direct gaps over 1.2 eV, it missed the refractive index measured below the gap by 3% on average."}, "notes": ["HSE06 can hold up moments and open a false gap in a compound that is really a metal, as many with one d electron or a mixed valence are.", "The onsets share the error of HSE06's gap. In our tests on 44 magnetic insulators of 3d metals, HSE06 missed the measured gap, mostly an edge of absorption, by 0.7 eV on average, and was usually too wide.", "Coordinates of k are in the reciprocal axes of the conventional cell.", "The remaining notes are on the crystal's structure and ground state.", "In our tests on five chlorides and bromides, the gap in r²SCAN with a U was up to 1.5 eV too narrow.", "r²SCAN+U+rVV10 can choose the wrong magnetic order, or give one to a crystal that really has none."], "caution": "Some of these results are doubtful; see the notes after them.", "values": {"refractive_index_at_long_wavelengths": 1.73, "electronic_permittivity": 2.98, "refractive_index_at_589_nm": 1.71, "refractive_index_at_589_nm_by_polarisation": {"across c": 1.75, "along c": 1.62}, "birefringence_at_long_wavelengths": 0.116, "birefringence_at_589_nm": 0.129, "abbe_number": null, "onset_of_direct_absorption_at_1_per_μm_eV": 1.77, "onset_above_band_gap_eV": 0.14, "onset_of_direct_absorption_at_10_per_μm_eV": 3.4, "direct_absorption_at_589_nm_per_μm": 1.7, "efficiency_of_an_ideal_solar_cell_0.5_μm_thick_by_direct_absorption_percent": 15.6}, "structure": {"cell": {"a": 7.54, "c": 11.209}, "sites": [["Cs", "4d", 0, 0.5, 0.25], ["Rb", "2a", 0, 0, 0], ["Mn", "2b", 0, 0, 0.5], ["Cl", "4e", 0, 0, 0.2712], ["Cl", "8h", 0.2836, 0.2836, 0]], "relaxed_in": "r²SCAN+U+rVV10 (U = 1.7 eV on Mn)", "starting_structure": "a calculated one from the Open Quantum Materials Database"}, "ground_state": {"method": "r²SCAN+U+rVV10", "program": "dft", "energy_above_hull_meV_per_atom": 33, "magnetic_order": "ferromagnetic", "kind_of_order_is_decided_in_this_method": false}, "notes_on_the_results": {"notes": ["Every transition is moved up by 1.13 eV, which makes the least direct gap 1.70 eV, as in HSE06. The band gap in HSE06 is 1.64 eV, and without phonons nothing is absorbed between the two.", "The transition across r²SCAN+U+rVV10's least direct gap, at the zone-boundary point k = (0.5, 0.5, 0.5), is weak: its Kane energy 2|p|²/m is 0.02 eV, as a mean over polarisations (0.00 across c and 0.06 along c). The first transition at that point whose mean Kane energy is 1 eV or more lies 2.95 eV higher.", "Some polarisation reaches 1 per μm at 1.72 eV, and at 1.81 eV all of them do, a spread of 0.09 eV. By axis, it is first reached at 1.81 eV across c and 1.72 eV along c.", "Up to 9 eV, the mean ε₂, smoothed by 0.1 eV, has 7 peaks, of which the lowest in energy and the most prominent are 0.40 at 2.0 eV, 1.0 at 3.5 eV, 2.4 at 4.9 eV and 1.9 at 6.3 eV.", "Light of 589 nm lies above the direct gap, so the index there is the real part of a complex one, which we haven't tested and which can change fast with the wavelength. The mean index doesn't rise from 656 nm to 486, where it is 1.84 and 1.79, so it has no Abbe number.", "Sunlight (AM1.5G) offers 24.5 mA/cm² above the band gap of 1.64 eV, of which a film 500 nm thick on a mirror, with no reflection at its front, absorbs 12.8 by direct transitions. With only the radiative loss of a perfect absorber with that gap, a film's efficiency would be 15.6%. That is as uncertain as the absorption near the edge.", "The shift exceeds the gap that it corrects, so the strength of the absorption near the edge is uncertain. Where that absorption is strong, the index is uncertain too, even at long wavelengths. In a magnet one shift for all transitions is crude, and those within an ion's own shell, which colour many such crystals, are missing.", "The remaining notes are on the crystal's structure and ground state.", "The magnetic order is undecided, since the lowest states are too close to rank with confidence. The spins lie 7.5 Å or more apart and hardly couple, so they would be paramagnetic at all but the lowest temperatures.", "The gap depends on the order: in r²SCAN+U+rVV10 and on the same k-points, another state, with opposed spins and no net moment, has a gap that is 0.08 eV wider."]}, "run_times": {"this_property": ["HSE06 single point with band energies (10 atoms, 3×3×3 k-mesh, bands at 6 k-points, spin-polarised): 13 s on 16 vCPUs (AMD EPYC).", "r²SCAN+U+rVV10 single point with independent-particle optics (10 atoms, 128 k-points, 105 bands, k·p interpolation between the k-points, spin-polarised): 2.5 min on 4 vCPUs (Intel Xeon).", "r²SCAN+U+rVV10 single point with independent-particle optics (10 atoms, 128 k-points, 1 k-point for the optics, 22 empty bands, spin-polarised): 82 s on 4 vCPUs (Intel Xeon).", "Together these used 19 vCPU-minutes."]}}